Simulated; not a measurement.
{"formula": "Ga3AlP4", "space_group": "I-42m", "property": "Seebeck coefficient against doping and temperature", "of": {"carriers": "electrons"}, "method": {"name": "Boltzmann equation at a constant relaxation time, on HSE06's bands with spin–orbit coupling, as our own script fitted them to its levels and r²SCAN's", "program": "The DFT code and BoltzTraP2 26.3.1"}, "notes": ["BoltzTraP2 interpolated the bands from 344 k-points that symmetry leaves distinct, and misses further points near the edges by about 2 meV.", "Each mass is that of one parabolic band with as many electrons and the same conductivity or Seebeck coefficient.", "The values without an axis are for grains of all orientations side by side.", "While one sign of carrier conducts, the coefficient depends on how the relaxation time changes with energy, and not on its length. The second set of values has scattering in proportion to the density of states, which in doped crystals missed measurements by more, nearly always falling short, and sometimes had the wrong sign.", "Doping only moves the Fermi level in the static crystal's bands, which is crude at 10²¹ per cm³. Phonon drag and polarons are left out, and whether the crystal can be so doped or so heated isn't calculated.", "The remaining notes are on the crystal's structure and ground state.", "The gap in r²SCAN is typically 20 to 30% too narrow, by our tests."], "caution": "Some of these results are doubtful; see the notes after them.", "structure": {"cell": {"a": 5.459, "c": 10.918}, "sites": [["Ga", "2a", 0, 0, 0], ["Ga", "4d", 0, 0.5, 0.25], ["Al", "2b", 0, 0, 0.5], ["P", "8i", 0.2503, 0.2503, 0.375]], "relaxed_in": "r²SCAN", "starting_structure": "a calculated one from the Alexandria database"}, "values": {"net_doping_per_cm3": [1e+18, 1e+19, 1e+20, 1e+21], "seebeck_coefficient_microvolt_per_K": {"300 K": [-516, -319, -136, -40], "600 K": [-604, -406, -216, -79], "900 K": [-663, -465, -272, -116]}, "seebeck_coefficient_with_scattering_by_density_of_states_microvolt_per_K": {"300 K": [-474, -279, -104, -17], "600 K": [-558, -360, -171, -39], "900 K": [-608, -410, -217, -64]}, "seebeck_coefficient_by_axis_microvolt_per_K": {"a": {"300 K": [-520, -323, -138, -43], "600 K": [-608, -410, -219, -84], "900 K": [-668, -470, -277, -122]}, "c": {"300 K": [-508, -311, -131, -34], "600 K": [-597, -399, -209, -67], "900 K": [-652, -454, -261, -103]}}, "conductivity_over_relaxation_time_1e18_per_ohm_m_s": {"300 K": [0.073, 0.73, 6.9, 60], "600 K": [0.067, 0.67, 6.6, 59], "900 K": [0.064, 0.64, 6.3, 58]}, "conductivity_over_relaxation_time_by_axis_1e18_per_ohm_m_s": {"a": {"300 K": [0.07, 0.7, 6.8, 62], "600 K": [0.067, 0.67, 6.5, 62], "900 K": [0.065, 0.65, 6.4, 62]}, "c": {"300 K": [0.079, 0.78, 7.1, 56], "600 K": [0.069, 0.68, 6.6, 54], "900 K": [0.063, 0.62, 6.1, 51]}}, "fermi_level_above_the_conduction_band_bottom_eV": {"300 K": [-0.09, -0.03, 0.05, 0.28], "600 K": [-0.24, -0.12, 0.02, 0.27], "900 K": [-0.41, -0.23, -0.04, 0.25]}, "conductivity_mass_in_electron_masses": {"300 K": [0.39, 0.39, 0.41, 0.47], "600 K": [0.42, 0.42, 0.43, 0.48], "900 K": [0.44, 0.44, 0.45, 0.48]}, "seebeck_mass_in_electron_masses": {"300 K": [1.2, 1.2, 1.1, 1.3], "600 K": [1.2, 1.2, 1.2, 1.4], "900 K": [1.2, 1.2, 1.3, 1.4]}, "highest_power_factor_over_relaxation_time_1e10_W_per_m_K2_s": {"300 K": 13, "600 K": 37, "900 K": 79}, "doping_at_that_power_factor_per_cm3": {"300 K": 8e+19, "600 K": 6e+20, "900 K": 1e+21}, "seebeck_coefficient_at_that_power_factor_microvolt_per_K": {"300 K": -152, "600 K": -100, "900 K": -116}, "gap_of_these_bands_eV": 2.26}, "ground_state": {"method": "r²SCAN", "program": "dft", "energy_above_hull_meV_per_atom": 3, "magnetic_order": "none"}, "notes_on_the_results": {"notes": ["The bands are r²SCAN's, corrected by a fit to HSE06's own levels at 56 k-points. Near the edges the fit misses a point that is left out of it by about 4 meV, on average.", "The bands have a gap of 2.26 eV, against a gap of 1.87 eV in r²SCAN with spin–orbit coupling.", "Within 0.3 eV of their bottom, the conduction bands have minima at the zone-boundary point k = (0, 0, 1) (one valley, shared by 2 bands), at Γ (one valley, 0.01 eV higher), at the zone-boundary point k = (0, 0, 1) (one valley, 0.21 eV higher) and at the zone-boundary point k = (0.5, 0.5, 0) (2 valleys, 0.27 eV higher). Here k is in the reciprocal axes of the conventional cell. Valleys with a barrier of under 15 meV between them count as one.", "The highest power factor is sought among the dopings of 10¹⁷ to 10²¹ per cm³ that give the coefficient the carriers' own sign, and leave the Fermi level within 0.5 eV of the gap. At 900 K it is still rising at one of those limits."], "on_the_method": {"known_error": "In our only tests with gaps over 1 eV in r²SCAN, on three oxides and TiCoSb, whose gaps reach 2.2 eV, it fell short of all 14 measured coefficients, typically by a third."}}, "run_times": {"this_property": ["r²SCAN+SOC single point with band energies, 4 runs (8 atoms, 75 k-points): from 10 s (bands at 30 k-points) to 43 s (bands at 200 k-points) on 16 vCPUs (AMD EPYC), summing to 83 s.", "r²SCAN+SOC single point with band energies, 2 runs (8 atoms, 75 k-points, bands at 8 k-points): 12 to 14 s each on 4 vCPUs (AMD EPYC).", "Gaussian-process model of a hybrid's correction to the bands, 3 runs: 3 s each on 4 vCPUs (AMD EPYC), summing to 9 s.", "HSE06+SOC single point with band energies, 2 runs (8 atoms, 32 k-points, light settings): 1.9 min (bands at 20 k-points) and 2.8 min (bands at 28 k-points) on 16 vCPUs (AMD EPYC).", "BoltzTraP2, band interpolation and Boltzmann transport (8 atoms, 20 bands, 344 irreducible k-points): 24 s on 4 vCPUs (AMD EPYC).", "BoltzTraP2, band interpolation and search for valleys (8 atoms, 20 bands, 344 irreducible k-points): 20 s on 4 vCPUs (AMD EPYC).", "Together these used 1.7 vCPU-hours."]}}